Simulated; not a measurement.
{"formula": "BaLa3Ni2O8", "space_group": "Amm2", "property": "refractive index and optical absorption", "method": {"name": "r²SCAN+U by independent particles, moved to HSE06's gap, without excitons, local fields, phonons or spin–orbit coupling", "program": "dft", "known_error": "We have no test on magnets, and in our tests on 54 other crystals with direct gaps over 1.2 eV, it missed the refractive index measured below the gap by 3% on average."}, "notes": ["HSE06 can hold up moments and open a false gap in a compound that is really a metal, as many with one d electron or a mixed valence are.", "The onsets share the error of HSE06's gap. In our tests on 44 magnetic insulators of 3d metals, HSE06 missed the measured gap, mostly an edge of absorption, by 0.7 eV on average, and was usually too wide.", "Coordinates of k are in the reciprocal axes of the conventional cell.", "The remaining notes are on the crystal's structure and ground state.", "In our tests on oxides of divalent Mn or Ni, the gap in r²SCAN with a U was mostly too narrow, by up to 1.8 eV.", "r²SCAN+U can choose the wrong magnetic order, or give one to a crystal that really has none."], "caution": "Some of these results are doubtful; see the notes after them.", "values": {"refractive_index_at_long_wavelengths": 2.59, "electronic_permittivity": 6.7, "refractive_index_at_589_nm": 1.99, "refractive_index_at_589_nm_by_polarisation": {"along a": 1.91, "along b": 2.19, "along c": 2.34}, "birefringence_at_long_wavelengths": 0.576, "birefringence_at_589_nm": 0.429, "abbe_number": null, "onset_of_direct_absorption_at_1_per_μm_eV": 1.46, "onset_above_band_gap_eV": 0.03, "onset_of_direct_absorption_at_10_per_μm_eV": 1.47, "direct_absorption_at_589_nm_per_μm": 28, "efficiency_of_an_ideal_solar_cell_0.5_μm_thick_by_direct_absorption_percent": 31.6}, "structure": {"cell": {"a": 5.473, "b": 5.439, "c": 12.837}, "sites": [["Ba", "2a", 0, 0, 0], ["La", "2a", 0, 0, 0.2805], ["La", "2b", 0.5, 0, 0.5072], ["La", "2b", 0.5, 0, 0.7838], ["Ni", "2a", 0, 0, 0.642], ["Ni", "2b", 0.5, 0, 0.1405], ["O", "2a", 0, 0, 0.4686], ["O", "2a", 0, 0, 0.8014], ["O", "2b", 0.5, 0, 0.3254], ["O", "2b", 0.5, 0, 0.9695], ["O", "8f", 0.2623, 0.2497, 0.6501]], "relaxed_in": "r²SCAN+U (U = 2.4 eV on Ni)", "starting_structure": "a calculated one from the Alexandria database"}, "ground_state": {"method": "r²SCAN+U", "program": "dft", "energy_above_hull_meV_per_atom": 15, "magnetic_order": "ferromagnetic", "kind_of_order_is_decided_in_this_method": false}, "notes_on_the_results": {"notes": ["Every transition is moved up by 0.89 eV, which makes the least direct gap 1.46 eV, as in HSE06. The band gap in HSE06 is 1.42 eV, and without phonons nothing is absorbed between the two.", "The transition across r²SCAN+U's least direct gap, at the zone-boundary point k = (0, 0.5, 0.5), is allowed: its Kane energy 2|p|²/m is 1.49 eV, as a mean over polarisations (0.00 along a, 4.5 along b and 0.00 along c).", "Some polarisation reaches 1 per μm at 1.46 eV, and at 1.77 eV all of them do, a spread of 0.32 eV. By axis, it is first reached at 1.53 eV along a, 1.46 eV along b and 1.77 eV along c.", "Up to 8 eV, the mean ε₂, smoothed by 0.1 eV, has peaks of 8.9 at 1.9 eV and 1.5 at 4.3 eV.", "Light of 589 nm lies above the direct gap, so the index there is the real part of a complex one, which we haven't tested and which can change fast with the wavelength. The mean index doesn't rise from 656 nm to 486, where it is 2.78 and 1.56, so it has no Abbe number.", "Sunlight (AM1.5G) offers 31.9 mA/cm² above the band gap of 1.42 eV, of which a film 500 nm thick on a mirror, with no reflection at its front, absorbs 30.5. With only the radiative loss of a perfect absorber with that gap, a film's efficiency would be 31.6%. That is as uncertain as the absorption near the edge.", "The shift exceeds the gap that it corrects, so the strength of the absorption near the edge is uncertain. Where that absorption is strong, the index is uncertain too, even at long wavelengths. In a magnet one shift for all transitions is crude, and those within an ion's own shell, which colour many such crystals, are missing. r²SCAN+U misplaces the f levels of La, so the transitions from or to them are unreliable.", "The remaining notes are on the crystal's structure and ground state.", "The magnetic order is undecided, since the lowest states are too close to rank with confidence."]}, "run_times": {"this_property": ["HSE06 single point with band energies (14 atoms, 36 k-points, bands at 8 k-points, spin-polarised): 42 s on 16 vCPUs (AMD EPYC).", "r²SCAN+U single point with independent-particle optics (14 atoms, 200 k-points, 100-point k-mesh for the optics, 158 bands, k·p interpolation between the k-points, spin-polarised): 79 s on 16 vCPUs (AMD EPYC).", "r²SCAN+U single point with independent-particle optics (14 atoms, 200 k-points, 1 k-point for the optics, 70 empty bands, spin-polarised): 46 s on 16 vCPUs (AMD EPYC).", "Together these used 45 vCPU-minutes."]}}